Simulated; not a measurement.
{"formula": "CsNbN2", "space_group": "Fd-3m", "property": "band gap", "method": {"name": "HSE06, without phonons or spin–orbit coupling, but for the values that name the coupling", "program": "dft", "known_error": "In our tests on 150 semiconductors to which it gave 1 to 4 eV, HSE06 missed the measured gap by 0.3 eV on average, and was up to about 1 eV too narrow in ionic ones."}, "notes": ["The remaining notes are on the crystal's structure and ground state.", "A real form can lie above another if it is made at high pressure or temperature. DFT can also misrank two forms, as r²SCAN puts rutile above anatase, and hcp Co above bcc."], "structure": {"origin_choice": 2, "cell": {"a": 8.894}, "sites": [["Cs", "8a", 0.125, 0.125, 0.125], ["Nb", "8b", 0.375, 0.375, 0.375], ["N", "16d", 0.5, 0.5, 0.5]], "relaxed_in": "r²SCAN", "starting_structure": "a calculated one from the Materials Project"}, "values": {"band_gap_eV": 2.57, "gap_type": "indirect, but nearly direct", "valence_top_at": "L", "conduction_bottom_at": "Γ", "least_direct_gap_eV": 2.58, "least_direct_gap_at": "Γ", "band_gap_with_spin_orbit_eV": 2.56}, "ground_state": {"method": "r²SCAN", "program": "dft", "energy_above_hull_meV_per_atom": 9, "band_gap_eV": 2.01, "magnetic_order": "none"}, "notes_on_the_results": {"notes": ["The gap with spin–orbit coupling is HSE06's, less the 0.01 eV that the coupling takes from the gap in r²SCAN on this structure.", "The remaining notes are on the crystal's structure and ground state.", "The crystal lies 9 meV per atom above another structure of this formula, one from the Materials Project in space group Pbca."]}, "run_times": {"this_property": ["HSE06 single point (8 atoms, 4×4×4 k-mesh): 7 s on 16 vCPUs (AMD EPYC).", "r²SCAN+SOC single point with band energies (8 atoms, 4×4×4 k-mesh, with a search for the band edges over many further k-points): 8 s on 16 vCPUs (AMD EPYC).", "Together these used 4.0 vCPU-minutes.", "Of these, the runs added for a study of the band edges with spin–orbit coupling (methods run: r²SCAN+SOC) used 2.1 vCPU-minutes.", "A calculation may also rest on runs that weren't added for it."]}}